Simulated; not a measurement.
{"formula": "Au4Zn8Ga", "space_group": "Pmm2", "property": "electric field gradients and quadrupole couplings", "method": {"name": "r²SCAN", "program": "dft", "known_error": "These runs use's own PAW data, which differ from the ground state's."}, "notes": ["The gradients are for atoms at rest. Vzz is the tensor's principal value of largest size. A coupling is the size of eQVzz/h, for the isotope's tabulated quadrupole moment Q (Stone, IAEA, INDC(NDS)-0833, 2021). A site's number counts its element's sites in the structure's order.", "Spin–orbit coupling is left out, which can move the gradients at and beside Au. In our tests it moved some heavy elements' by next to nothing, and Bi's in Bi₂Se₃ by over half."], "caution": "Some of these results are doubtful; see the notes after them.", "structure": {"cell": {"a": 2.749, "b": 4.273, "c": 18.427}, "sites": [["Au", "1a", 0, 0, 0], ["Au", "1b", 0, 0.5, 0.1807], ["Au", "1c", 0.5, 0, 0.4816], ["Au", "1d", 0.5, 0.5, 0.6745], ["Zn", "1a", 0, 0, 0.3425], ["Zn", "1a", 0, 0, 0.6023], ["Zn", "1b", 0, 0.5, 0.4396], ["Zn", "1b", 0, 0.5, 0.9004], ["Zn", "1c", 0.5, 0, 0.1425], ["Zn", "1c", 0.5, 0, 0.866], ["Zn", "1d", 0.5, 0.5, 0.0461], ["Zn", "1d", 0.5, 0.5, 0.307], ["Ga", "1a", 0, 0, 0.7446]], "relaxed_in": "r²SCAN", "starting_structure": "a calculated one from the Alexandria database"}, "values": {"sites": {"Au1": {"Vzz_1e21_V_per_m2": 15.1, "asymmetry": 0.88, "Vzz_axis": "along c", "isotope": "197Au", "quadrupole_coupling_size_MHz": 199, "highest_NQR_line_MHz": 112}, "Au2": {"Vzz_1e21_V_per_m2": -22.6, "asymmetry": 0.3, "Vzz_axis": "along a (towards a neighbouring Au)", "isotope": "197Au", "quadrupole_coupling_size_MHz": 300, "highest_NQR_line_MHz": 152}, "Au3": {"Vzz_1e21_V_per_m2": -20.8, "asymmetry": 0.18, "Vzz_axis": "along a (towards a neighbouring Au)", "isotope": "197Au", "quadrupole_coupling_size_MHz": 275, "highest_NQR_line_MHz": 138}, "Au4": {"Vzz_1e21_V_per_m2": 23.3, "asymmetry": 0.92, "Vzz_axis": "along c", "isotope": "197Au", "quadrupole_coupling_size_MHz": 308, "highest_NQR_line_MHz": 174}, "Zn1": {"Vzz_1e21_V_per_m2": 4.58, "asymmetry": 0.05, "isotope": "67Zn", "quadrupole_coupling_size_MHz": 13.5, "highest_NQR_line_MHz": 4.05}, "Zn2": {"Vzz_1e21_V_per_m2": 2.99, "asymmetry": 0.65, "isotope": "67Zn", "quadrupole_coupling_size_MHz": 8.82, "highest_NQR_line_MHz": 2.47}, "Zn3": {"Vzz_1e21_V_per_m2": 4.61, "asymmetry": 0.38, "isotope": "67Zn", "quadrupole_coupling_size_MHz": 13.6, "highest_NQR_line_MHz": 3.97}, "Zn4": {"Vzz_1e21_V_per_m2": 4.35, "asymmetry": 0.15, "isotope": "67Zn", "quadrupole_coupling_size_MHz": 12.8, "highest_NQR_line_MHz": 3.84}, "Zn5": {"Vzz_1e21_V_per_m2": 5.07, "asymmetry": 0.69, "isotope": "67Zn", "quadrupole_coupling_size_MHz": 14.9, "highest_NQR_line_MHz": 4.16}, "Zn6": {"Vzz_1e21_V_per_m2": -0.95, "asymmetry": 0.21, "isotope": "67Zn", "quadrupole_coupling_size_MHz": 2.79, "highest_NQR_line_MHz": 0.829}, "Zn7": {"Vzz_1e21_V_per_m2": 3.27, "asymmetry": 0.38, "isotope": "67Zn", "quadrupole_coupling_size_MHz": 9.65, "highest_NQR_line_MHz": 2.82}, "Zn8": {"Vzz_1e21_V_per_m2": -1.86, "asymmetry": 0.7, "isotope": "67Zn", "quadrupole_coupling_size_MHz": 5.48, "highest_NQR_line_MHz": 1.52}, "Ga": {"Vzz_1e21_V_per_m2": 3.75, "asymmetry": 0.31, "isotope": "69Ga", "quadrupole_coupling_size_MHz": 15.5, "highest_NQR_line_MHz": 7.87}}}, "ground_state": {"method": "r²SCAN", "program": "dft", "energy_above_hull_meV_per_atom": 105, "magnetic_order": "none"}, "notes_on_the_results": {"notes": ["By Löwdin's projections in the DFT code, Au2's d orbitals hold 9.77 electrons, and dxy + dx²−y² − (dxz + dyz)/2 − dz² is +0.04, with z along the axis of Vzz; Au3's d orbitals hold 9.77 electrons, and dxy + dx²−y² − (dxz + dyz)/2 − dz² is +0.05, with z along the axis of Vzz; Au4's d orbitals hold 9.70 electrons, and dxy + dx²−y² − (dxz + dyz)/2 − dz² is −0.08, with z along the axis of Vzz. These counts move charge from anions to cations, so they compare only between sites with like neighbours, and to about 0.03 electron. A positive imbalance makes Vzz more positive, but uneven p orbitals, which aren't counted, often outweigh it.", "The gradient at Au1, Au2, Au3 and Au4 is less sure than the known error says. Those of linear gold(I) were 11 to 38% too small, and those of square-planar gold(III) up to 1.9 mm/s off, most of all where the measured one is near zero.", "At Zn1, Zn2, Zn3, Zn4, Zn5, Zn6, Zn7, Zn8 and Ga, a coarser mesh of k-points may change the gradient by up to a quarter, or by 0.04 × 10²¹ V/m² where it is small.", "Where the asymmetry is near 1, Vzz's sign and axis say little."]}, "run_times": {"this_property": ["r²SCAN single point with electric field gradients (13 atoms, 912 k-points): 2.3 min on 4 vCPUs (Intel Xeon).", "r²SCAN single point with electric field gradients on a coarser k-mesh as a check (13 atoms, 416 k-points): 2.0 min on 4 vCPUs (Intel Xeon).", "r²SCAN single point (13 atoms, 416 k-points): 39 s on 16 vCPUs (Intel Xeon).", "Together these used 28 vCPU-minutes."]}}